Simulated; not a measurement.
{"formula": "V5Ni4Pt", "space_group": "P4/mmm", "property": "altermagnetism and spin splitting", "method": {"name": "r²SCAN", "program": "dft", "known_error": "Its classing of a given order agreed with a second analysis for all 137 antiferromagnets in our tests, so it is as sure as the calculated order and structure."}, "notes": ["In the calculated order, spins are opposed in all of the V1–V1 pairs at 2.58 Å and in all of the V2–V2 pairs at 2.58 Å. An element's sites are numbered as they come in the structure. The real crystal's pattern can be another.", "The values leave out spin–orbit coupling.", "The remaining notes are on the crystal's structure and ground state.", "r²SCAN can give a metal moments that are too large, or that the real one lacks, and can choose the wrong order."], "values": {"is_altermagnet": false, "largest_spin_moment_within_a_sphere_μB": 0.73}, "structure": {"cell": {"a": 2.578, "c": 18.467}, "sites": [["V", "1a", 0, 0, 0], ["V", "2g", 0, 0, 0.1954], ["V", "2g", 0, 0, 0.3909], ["Ni", "2h", 0.5, 0.5, 0.0978], ["Ni", "2h", 0.5, 0.5, 0.2938], ["Pt", "1d", 0.5, 0.5, 0.5]], "relaxed_in": "r²SCAN", "starting_structure": "a calculated one from the Alexandria database"}, "ground_state": {"method": "r²SCAN", "program": "dft", "energy_above_hull_meV_per_atom": 94, "magnetic_order": "antiferromagnetic"}, "notes_on_the_results": {"notes": ["It isn't an altermagnet, since a translation takes one spin's atoms to the other's, which makes the two spins' bands the same at every k-point. None of the orders that were searched is one."]}}